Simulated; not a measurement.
{"formula": "Cr2Mn", "space_group": "Cmcm", "property": "relaxed structure and formation energy", "method": {"name": "r²SCAN", "program": "dft", "known_error": "On magnetic metals in our tests, it missed measured formation enthalpies by 0.08 eV per atom and volumes by 2% on average. Its competing phases and elements may have used any of our builds. Put on one zero, their energies agreed within 0.13 meV per atom in nine of ten, but about one magnetic run in fifty ended in another state."}, "notes": ["A learned potential took the relaxation's first steps, and DFT finished it. No distortion of lower symmetry was looked for, except any that an order of spins or orbitals brings, so the crystal may be unstable against one.", "The hull is built from a list of measured and predicted phases of these elements, in the same method. Most of those were relaxed by a learned potential and then loosely by DFT, which in a few left the potential's cell as it was.", "In our tests the cohesive energies of 22 transition metals missed by 0.4 eV per atom on average, and a compound carries its elements' errors in proportion.", "The states at the Fermi level are averaged over about 0.1 eV.", "A label such as Cr1 counts that element's sites, in the structure's order.", "The formation energy is relative to antiferromagnetic bcc Cr and antiferromagnetic δ-Mn (lower in r²SCAN than its usual form).", "Our list of phases has no other structure of this formula, so none was compared.", "r²SCAN puts the magnetic metals Cr, Fe and Co too low in energy beside many of their compounds, so one that has been made can seem unstable, most of all where that element is among its competing phases. In our tests, the formation energies of CoSb, Co₂P, Zr₂Co, HfCo₂, FeGe, FeSi and Cr₃Si lay about 0.1 to 0.2 eV per atom above measured ones, but those of Pt's alloys with Cr or Fe (CrPt₃, FePt, FePt₃ and Fe₃Pt) lay about as far below.", "r²SCAN can give a metal moments that are too large, or that the real one lacks, and can choose the wrong order.", "r²SCAN's large moments on Cr or Mn made several metals' volumes over 5% too large in our tests."], "values": {"formation_energy_eV_per_atom": 0.023, "energy_above_hull_meV_per_atom": 23, "cohesive_energy_eV_per_atom": 3.38, "band_gap_eV": 0.0, "states_at_fermi_level_per_eV_per_atom": 0.37, "unenhanced_sommerfeld_coefficient_mJ_per_K2_per_mol_of_atoms": 0.86, "density_g_per_cm3": 6.35, "volume_Å3_per_atom": 13.85, "magnetic_order": "antiferromagnetic", "kind_of_order_is_decided_in_this_method": true, "net_moment_μB_per_formula_unit": 0.0, "dimensions_of_bonding": 3, "is_polar": false, "nearest_neighbours_Å": {"Cr–Mn": 2.59}, "neighbours": {"Cr1": "6 Mn (4 at 2.62 and 2 at 2.66 Å) and 8 Cr (2 at 2.62, 2 at 2.98 and 4 at 3.05 Å)", "Cr2": "4 Mn (2 at 2.59 and 2 at 3.02 Å) and 10 Cr (6 at 2.62, 2 at 2.98 and 2 at 3.05 Å)", "Mn": "10 Cr (8 at 2.59 to 2.66 and 2 at 3.02 Å) and 4 Mn (2 at 2.98 and 2 at 3.11 Å)"}, "lowest_mixture_of_other_formulas": [{"formula": "Cr", "share_of_atoms": 0.667}, {"formula": "Mn", "share_of_atoms": 0.333}], "energy_above_that_mixture_meV_per_atom": 23}, "structure": {"cell": {"a": 2.975, "b": 12.963, "c": 4.309}, "sites": [["Cr", "4c", 0, 0.0835, 0.25], ["Cr", "4c", 0, 0.7498, 0.25], ["Mn", "4c", 0, 0.4137, 0.25]], "relaxed_in": "r²SCAN", "before_relaxation": {"source": "a calculated one from the Alexandria database", "space_group": "Cmcm", "cell": {"a": 2.826, "b": 11.963, "c": 4.013}, "sites": [["Cr", "4c", 0, 0.0849, 0.25], ["Cr", "4c", 0, 0.747, 0.25], ["Mn", "4c", 0, 0.419, 0.25]]}}, "run_times": {"relaxation_and_ground_state": ["The learned potential PET-OMat, first guess at the structure, which DFT may not use (6 atoms): 8 s on 4 vCPUs (AMD EPYC).", "r²SCAN single point, 4 runs (6 atoms, spin-polarised): from 24 s (162 k-points) to 4.1 min (560 k-points, light settings) on 4 vCPUs, summing to 8.7 min.", "r²SCAN relaxation, 7 runs (spin-polarised): from 8 s (6 atoms, 450 k-points, 7 steps) to 91 s (12 atoms, 320 k-points, 20 steps) on 16 vCPUs, summing to 3.0 min.", "r²SCAN single point, 38 runs (6 atoms, spin-polarised): from 13 s (756 k-points, light settings) to 48 s (1,120 k-points) on 4 vCPUs, summing to 18 min.", "r²SCAN single point, 26 runs (12 atoms, spin-polarised): from 5 s (320 k-points, light settings) to 38 s (378 k-points, light settings) on 16 vCPUs, summing to 7.2 min.", "r²SCAN single point with band energies (12 atoms, 540 k-points, bands at 249 k-points, spin-polarised): 38 s on 16 vCPUs (Intel Xeon).", "Together these used 4.7 vCPU-hours."]}}